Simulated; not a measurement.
{"formula": "Pd12Au3Bi", "space_group": "P4/mmm", "property": "relaxed structure and formation energy", "method": {"name": "r²SCAN", "program": "dft", "known_error": "On alloys and other crystals with few anions or none in our tests, it missed measured formation enthalpies by 0.05 eV per atom and volumes by 1.5% on average. Its competing phases and elements may have used any of our builds. Put on one zero, their energies agreed within 0.13 meV per atom in nine of ten, but about one magnetic run in fifty ended in another state."}, "notes": ["A learned potential took the relaxation's first steps, and DFT finished it. No distortion of lower symmetry was looked for, except any that an order of spins or orbitals brings, so the crystal may be unstable against one.", "The values with spin–orbit coupling rest on a further run, with no atom moved and the spins started along c. All the others leave it out.", "The hull is built from a list of measured and predicted phases of these elements, in the same method. Most of those were relaxed by a learned potential and then loosely by DFT, which in a few left the potential's cell as it was.", "In our tests the cohesive energies of 22 transition metals missed by 0.4 eV per atom on average, and a compound carries its elements' errors in proportion.", "Without spin–orbit coupling, which lowers free atoms of Tl, Pb, Bi and Po, the cohesive energy is too high.", "The states at the Fermi level are averaged over about 0.1 eV.", "A label such as Pd1 counts that element's sites, in the structure's order.", "The formation energy is relative to fcc Pd (ferromagnetic in r²SCAN, unlike the real metal; the moments lower that metal by about 10 meV per Pd atom), fcc Au and rhombohedral Bi.", "Our list of phases has no other structure of this formula, so none was compared."], "caution": "Some of these results are doubtful; see the notes after them.", "structure": {"cell": {"a": 4.018, "c": 15.796}, "sites": [["Pd", "1a", 0, 0, 0], ["Pd", "1b", 0, 0, 0.5], ["Pd", "2g", 0, 0, 0.2456], ["Pd", "4i", 0, 0.5, 0.1226], ["Pd", "4i", 0, 0.5, 0.3701], ["Au", "1c", 0.5, 0.5, 0], ["Au", "2h", 0.5, 0.5, 0.2456], ["Bi", "1d", 0.5, 0.5, 0.5]], "relaxed_in": "r²SCAN", "before_relaxation": {"source": "a calculated one from the Alexandria database", "space_group": "P4/mmm", "cell": {"a": 4.043, "c": 16.076}, "sites": [["Pd", "1a", 0, 0, 0], ["Pd", "1b", 0, 0, 0.5], ["Pd", "2g", 0, 0, 0.2454], ["Pd", "4i", 0, 0.5, 0.1226], ["Pd", "4i", 0, 0.5, 0.3697], ["Au", "1c", 0.5, 0.5, 0], ["Au", "2h", 0.5, 0.5, 0.2455], ["Bi", "1d", 0.5, 0.5, 0.5]]}}, "values": {"formation_energy_eV_per_atom": -0.107, "energy_above_hull_meV_per_atom": 13, "cohesive_energy_eV_per_atom": 3.97, "band_gap_eV": 0.0, "states_at_fermi_level_per_eV_per_atom": 1.0, "unenhanced_sommerfeld_coefficient_mJ_per_K2_per_mol_of_atoms": 2.35, "density_g_per_cm3": 13.52, "volume_Å3_per_atom": 15.94, "magnetic_order": "ferromagnetic", "kind_of_order_is_decided_in_this_method": false, "net_moment_μB_per_formula_unit": 1.1, "formation_energy_with_spin_orbit_eV_per_atom": -0.097, "band_gap_with_spin_orbit_eV": 0.0, "dimensions_of_bonding": 3, "is_polar": false, "nearest_neighbours_Å": {"Pd–Au": 2.79, "Pd–Pd": 2.79, "Pd–Bi": 2.84}, "neighbours": {"Pd1 and Pd3": "8 Pd at 2.79 to 2.81 Å and 4 Au at 2.84 Å [cuboctahedron]", "Pd2": "4 Bi at 2.84 Å and 8 Pd at 2.87 Å [cuboctahedron]", "Pd4": "8 Pd (4 at 2.79 and 4 at 2.84 Å) and 4 Au at 2.79 Å [cuboctahedron]", "Pd5": "8 Pd (2 at 2.81, 4 at 2.84 and 2 at 2.87 Å), 2 Au at 2.81 Å and 2 Bi at 2.87 Å [cuboctahedron]", "Au1 and Au2": "12 Pd at 2.79 to 2.84 Å [cuboctahedron]", "Bi": "12 Pd (4 at 2.84 and 8 at 2.87 Å) [cuboctahedron]"}, "shortest_distances_of_other_pairs_Å": {"Au–Au": 3.88}, "lowest_mixture_of_other_formulas": [{"formula": "Pd3Au", "space_group": "Pm-3m", "share_of_atoms": 0.5, "formation_energy_eV_per_atom": -0.055, "structure_is_from": "the Materials Project"}, {"formula": "Pd6AuBi", "space_group": "Fm-3m", "share_of_atoms": 0.5, "formation_energy_eV_per_atom": -0.184, "structure_is_from": "our own calculations"}], "energy_above_that_mixture_meV_per_atom": 13}, "notes_on_the_results": {"notes": ["The relaxed crystal is itself among the listed phases, one from Alexandria.", "The magnetic order is undecided, since the lowest states are too close to rank with confidence. DFT often gives a metal weak moments that the real one lacks, so this one's may not be real.", "Its states at the Fermi level have no value with spin–orbit coupling, since the ground state and the further runs with it and without it don't all have the same net moment, which may or may not be the coupling's doing."]}, "run_times": {"relaxation_and_ground_state": ["The learned potential PET-MAD, first guess at the structure, which DFT may not use (16 atoms): 15 s on 4 vCPUs (AMD EPYC).", "r²SCAN single point, 12 runs (16 atoms): from 19 s (32 k-points, spin-polarised) to 2.1 min (144 k-points, spin-polarised, light settings) on 4 vCPUs (Intel Xeon), summing to 13 min.", "r²SCAN single point, 2 runs (16 atoms, 864 k-points): 23 s and 1.8 min (spin-polarised) on 16 vCPUs (Intel Xeon).", "r²SCAN relaxation, 2 runs (16 atoms, 243 k-points, spin-polarised, 4 steps): 55 to 88 s each on 16 vCPUs (Intel Xeon).", "r²SCAN single point with band energies (16 atoms, 864 k-points, bands at 103 k-points, spin-polarised): 58 s on 16 vCPUs (Intel Xeon).", "r²SCAN single point with density of states (16 atoms, 98 k-points, 784-point k-mesh for the density of states, spin-polarised): 39 s on 16 vCPUs (Intel Xeon).", "r²SCAN+SOC single point with density of states (16 atoms, 98 k-points, 784-point k-mesh for the density of states): 1.7 min on 16 vCPUs (Intel Xeon).", "Together these used 3.0 vCPU-hours."]}}